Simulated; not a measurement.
{"formula": "Er3BeCrS7", "space_group": "P6_3", "property": "magnetic ordering temperature, exchange couplings and magnons", "method": {"name": "r²SCAN linear response, with a classical Monte Carlo", "program": "Our DFT code and UppASD 6.0.2"}, "notes": ["These values belong to the calculated collinear order, which may well not be the real one, and another order would have others.", "The spins are turned slightly, with all the electrons free to relax, and the energy is mapped on E = −Σ J e·e over pairs of unit vectors, so a positive J favours parallel spins.", "The model leaves out anisotropy, which can hold a collinear order against a small gain.", "The Curie–Weiss temperature is much rougher than an ordering temperature, and can have the wrong sign where couplings compete.", "A coupling's neighbours are the number of such pairs that an atom of its first site has, on average.", "With the same couplings, quantum spins S would have mean-field and Curie–Weiss temperatures (S + 1)/S times as large as these classical ones.", "The remaining notes are on the crystal's structure and ground state.", "Er is calculated as trivalent, with its 4f electrons held in the core, so their moment and levels are left out. Its PAW file is pslibrary's, regenerated with an added f projector that was set by agreement with VASP.", "r²SCAN can choose the wrong magnetic order, or give one to a crystal that really has none."], "caution": "Some of these results are doubtful; see the notes after them.", "structure": {"cell": {"a": 9.484, "c": 5.999}, "sites": [["Er", "6c", 0.1549, 0.3958, 0], ["Be", "2b", "1/3", "2/3", 0.4129], ["Cr", "2a", 0, 0, 0.3344], ["S", "2b", "1/3", "2/3", 0.764], ["S", "6c", 0.099, 0.2291, 0.5907], ["S", "6c", 0.0999, 0.5791, 0.2767]], "relaxed_in": "r²SCAN", "starting_structure": "a calculated one from the Materials Project"}, "values": {"neel_temperature_without_4f_moments_K": null, "mean_field_temperature_without_4f_moments_K": 212, "curie_weiss_temperature_without_4f_moments_K": -184, "model_keeps_the_order": false, "magnon_bandwidth_meV": null, "mean_spins_with_what_they_induce_μB": {"Cr": 2.86}, "chief_couplings": [{"pair": "Cr–Cr", "distance_Å": 3.0, "neighbours": 2, "spins": "opposed", "J_meV": -25.6}, {"pair": "Cr–Cr", "distance_Å": 6.0, "neighbours": 2, "spins": "parallel", "J_meV": 1.8}, {"pair": "Cr–Cr", "distance_Å": 9.95, "neighbours": 12, "spins": "opposed", "J_meV": 0.02}]}, "ground_state": {"method": "r²SCAN", "program": "our DFT code", "energy_above_hull_meV_per_atom": 55, "magnetic_order_without_4f_moments": "antiferromagnetic"}, "notes_on_the_results": {"notes": ["In this calculation it is an insulator. The 4f spins of Er are left out, since those electrons are held in the core. So these results are for the other spins alone. In the real crystal the 4f spins couple to those, which can change the order, its temperature and its magnons, most where the other spins' own couplings are weak.", "All of one atom's couplings add up to: Cr +54.5 meV. In such a sum each counts as positive where it favours this order. The model fades them out between 7 and 14 Å, and each sum is of the faded ones, though the chief couplings are given whole. In the model, parallel spins lie 51 meV per spin above this order, with the structure held.", "Cooled in UppASD, the model ends in a spiral or canted state, 0.12 meV per spin below this order. That gain is 0.4% of the cooled state's energy. In that state the Cr–Cr pairs at 9.95 Å that are opposed in this order have a mean cosine of +0.49, and the Cr–Cr pairs at 11.22 Å that are parallel in this order have a mean cosine of −0.49.", "In a classical Monte Carlo (UppASD) the cooled state orders at 12 K, against 212 K in mean field. Since that state isn't the collinear order that was calculated, only the mean-field figure, which is nearly the same for both, is given as a value. Its couplings of over a twentieth of the strongest join the spins only into chains. The Monte Carlo's figure then rests on what little holds the order together, and on the shape of the sample that was simulated, so it isn't given as a value. Whether and where the real crystal orders would also depend on quantum fluctuations and on the anisotropy, which is left out.", "The response is on a k-mesh of 45 points, with a smearing of 0.05 eV.", "For Cr, Mn, Fe and Ni, r²SCAN's couplings are usually too strong (judging by Alaei et al., arXiv:2504.15764). Classical spins order too low, which partly hides that in the temperature.", "The remaining notes are on the crystal's structure and ground state.", "Without a U, the gap in r²SCAN of a compound with moments on an open d shell can be several times too narrow."]}, "run_times": {"this_property": ["Our DFT code, r²SCAN single point (24 atoms, 45 k-points, spin-polarised, light settings): 15 s on 16 vCPUs (AMD EPYC).", "Our DFT code, r²SCAN single point with exchange couplings (24 atoms, 45 k-points, spin-polarised): 7.6 min on 16 vCPUs (Intel Xeon).", "UppASD, classical Heisenberg Monte Carlo temperature scan with the model's ground state (2 spins and 50 couplings per cell, supercells of some thousands of spins): 2.4 min on 2 vCPUs (AMD EPYC).", "Together these used 2.2 vCPU-hours."]}}